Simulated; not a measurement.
{"formula": "K3Nb2AsSe11", "space_group": "Cc", "property": "orbital make-up of the electronic states", "method": {"name": "r²SCAN+rVV10, with Löwdin's projections of the states", "program": "our DFT code", "known_error": "In our tests on 61 crystals, our DFT code and VASP agreed within 0.05 eV on a centre and 1 point on a share nine times in ten, but another choice of orbitals often changes a share by 10 to 60% of itself, and typically moves a centre by 0.1 eV, or by 0.3 for an early metal's d and 0.7 for a metal's p."}, "notes": ["Our DFT code projects the states on free atoms' orbitals, made orthogonal by Löwdin's method, and our own script averages over energy, so counts and shares are approximate.", "A shell's centre is the mean energy of the middle 80% of its filled states, over all its element's atoms, and its marks are the means around their 10% and 90% points. Its count includes its share of the bonds, so a formally empty shell has one too.", "Energies are from the valence-band top, and states are counted down to −17 eV. A shell may have gaps between its marks, so its centre is a mean and needn't be a level. Weight in a distant band can pull a mark far out, and the centre too.", "The shares of the highest filled and the lowest empty state are means over any states that are degenerate with them. Those within 0.3 eV can differ, since a flatter band nearby can outweigh that state.", "The rest of the states lies in shells that aren't named, such as most elements' outer s, or in no orbital, as between the atoms. Most metals' empty p shells aren't projected on, so their neighbours' counts and shares take in part of that weight.", "These states are calculated without spin–orbit coupling, which would split Se 4p.", "The remaining notes are on the crystal's structure and ground state.", "The gap in r²SCAN+rVV10 is typically 20 to 30% too narrow, by our tests."], "values": {"filled_shells": {"K 3p": {"electrons_per_atom": 6.0, "centre_eV": -13.44, "lower_mark_eV": -13.6, "upper_mark_eV": -13.2}, "Nb 4d": {"electrons_per_atom": 4.0, "centre_eV": null, "lower_mark_eV": null, "upper_mark_eV": -1.1}, "As 4s": {"electrons_per_atom": 1.8, "centre_eV": -10.51, "lower_mark_eV": -14.2, "upper_mark_eV": -4.3}, "As 4p": {"electrons_per_atom": 3.0, "centre_eV": null, "lower_mark_eV": null, "upper_mark_eV": -0.9}, "Se 4p": {"electrons_per_atom": 4.4, "centre_eV": -2.33, "lower_mark_eV": -5.0, "upper_mark_eV": -0.4}}, "shares_within_0.3_eV_of_the_valence_band_top_percent": {"Se 4p": 89, "Nb 4d": 4, "As 4p": 2, "As 4s": 1, "the rest": 3}, "shares_within_0.3_eV_of_the_conduction_band_bottom_percent": {"Se 4p": 47, "Nb 4d": 32, "As 4p": 11, "As 4s": 1, "the rest": 10}, "shares_of_the_highest_filled_state_percent": {"Se 4p": 89, "Nb 4d": 4, "As 4p": 2, "As 4s": 2, "the rest": 3}, "shares_of_the_lowest_empty_state_percent": {"Se 4p": 54, "Nb 4d": 22, "As 4p": 12, "As 4s": 1, "the rest": 12}}, "structure": {"cell": {"a": 14.928, "b": 12.868, "c": 9.944, "beta": 100.68}, "sites": [["K", "4a", 0, 0.0687, 0], ["K", "4a", 0.1174, 0.4192, 0.7527], ["K", "4a", 0.2453, 0.0758, 0.6643], ["Nb", "4a", 0.1996, 0.2265, 0.2715], ["Nb", "4a", 0.3851, 0.2927, 0.0865], ["As", "4a", 0.4619, 0.1501, 0.8164], ["Se", "4a", 0.0391, 0.1704, 0.6717], ["Se", "4a", 0.0881, 0.3115, 0.0707], ["Se", "4a", 0.1184, 0.3494, 0.4265], ["Se", "4a", 0.127, 0.0751, 0.3305], ["Se", "4a", 0.2031, 0.2017, 0.0107], ["Se", "4a", 0.2995, 0.4658, 0.0251], ["Se", "4a", 0.3088, 0.4064, 0.2503], ["Se", "4a", 0.3334, 0.2465, 0.4824], ["Se", "4a", 0.3695, 0.1548, 0.293], ["Se", "4a", 0.393, 0.3168, 0.8251], ["Se", "4a", 0.3957, 0.0916, 0.0096]], "relaxed_in": "r²SCAN+rVV10", "starting_structure": "a measured one from the Crystallography Open Database"}, "ground_state": {"method": "r²SCAN+rVV10", "program": "our DFT code", "energy_above_hull_meV_per_atom": 0, "magnetic_order": "none"}, "notes_on_the_results": {"notes": ["Part of Nb 4d lies far down, among the s bands, which pull its lower mark down to −8.5 eV, and can pull its centre too, which comes out at −2.70 eV, so neither is given as a value.", "Part of As 4p lies far down, among the s bands, which pull its lower mark down to −10.6 eV, and can pull its centre too, which comes out at −3.78 eV, so neither is given as a value.", "The highest energy at which K 3p holds most of the states is −13.11 eV, and the next band begins 0.40 eV above that."]}, "run_times": {"this_property": ["Our DFT code, r²SCAN+rVV10 single point with density of states (34 atoms, 3×3×3 k-mesh, 6×6×6 k-mesh for the density of states): 10 min on 16 vCPUs (Intel Xeon)."]}}